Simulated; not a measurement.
{"formula": "Ag4I3Br", "space_group": "I-42m", "property": "phonon spectrum", "method": {"name": "harmonic phonons by finite displacements in r²SCAN+rVV10", "program": "The DFT code for the forces and phonopy 4.13 for the interpolation, with our own scripts for the force constants and sums", "known_error": "In our tests of r²SCAN on insulators without moments, the highest optical frequency at Γ, without any longitudinal shift, was typically 1.3% from the measured one (91 crystals) and the entropy at 298 K 1.2% (62), with nine in ten within about 6 and 4%, but one soft polar mode was 30% too low."}, "notes": ["The force constants are from frozen waves at 4 distinct wavevectors, on a superlattice that is at least 12 Å across.", "The LO–TO splitting is from Born charges and ε∞ found by perturbation theory with r²SCAN.", "The optical frequencies at Γ are without the shift of the longitudinal modes.", "The sums over the modes are given whether or not the crystal survives to each temperature, and leave out anharmonicity and thermal expansion.", "An instability between the calculated wavevectors could be missed, as could a weak one to a uniform strain.", "The Debye temperature is that of a Debye spectrum with the same mean frequency, and can lie far from the usual one, which rests on the sound waves.", "The dispersion's lines are in the reciprocal axes of the conventional cell, and run from Γ up to the wave that doubles the primitive cell. A point with * is interpolated, which is least sure for the lowest branches, and can make a real mode imaginary. At ζ = 0 the longitudinal modes have their shift for that direction.", "Wavevectors q are in the reciprocal axes of the conventional cell.", "The values leave out spin–orbit coupling.", "The remaining notes are on the crystal's structure and ground state.", "r²SCAN+rVV10 puts Cu's and Ag's filled d levels too high, so such a compound's gap is typically 1 to 2 eV too narrow, and can close.", "With spin–orbit coupling a gap in r²SCAN+rVV10 is usually too narrow, so it needn't be nearer the real one than the gap without."], "caution": "Some of these results are doubtful; see the notes after them.", "values": {"has_imaginary_modes": null, "highest_frequency_cm-1": 137, "optical_frequencies_at_gamma_cm-1": [13, 13, 22, 24, 24, 24, 88, 88, 92, 105, 105, 105, 112, 112, 115, 123, 123, 123, 132, 133, 133], "highest_longitudinal_frequency_at_gamma_cm-1": 137, "frequencies_at_zone_boundary_cm-1": {"q = (1/2, 1/2, 0)": [9, 10, 12, 12, 14, 16, 26, 27, 73, 74, 74, 76, 111, 113, 113, 113, 115, 117, 119, 122, 124, 132, 133, 133], "q = (0, 0, 1)": [13, 13, 13, 13, 15, 15, 17, 17, 58, 63, 90, 91, 113, 113, 114, 114, 118, 118, 119, 120, 122, 130, 130, 136], "q = (1/2, 0, 1/2)": [14, 16, 18, 19, 21, 22, 26, 27, 63, 65, 83, 84, 111, 113, 113, 114, 117, 118, 120, 121, 122, 132, 133, 135]}, "dispersion_cm-1": {"(ζ, 0, 0)": {"ζ = 0": [0, 0, 0, 13, 13, 22, 24, 24, 24, 88, 88, 92, 105, 105, 111, 112, 115, 122, 123, 123, 123, 132, 133, 137], "ζ = 1/4*": [10, 13, 18, 19, 19, 21, 24, 24, 31, 83, 84, 90, 108, 108, 112, 114, 116, 119, 122, 122, 124, 132, 134, 136], "ζ = 1/2*": [14, 15, 16, 19, 23, 23, 26, 26, 59, 72, 74, 90, 111, 113, 113, 114, 117, 118, 120, 121, 123, 132, 133, 135], "ζ = 3/4*": [12, 16, 17, 18, 18, 19, 23, 23, 61, 65, 81, 90, 112, 113, 114, 116, 116, 119, 119, 122, 123, 130, 132, 135], "ζ = 1": [13, 13, 13, 13, 15, 15, 17, 17, 58, 63, 90, 91, 113, 113, 114, 114, 118, 118, 119, 120, 122, 130, 130, 136]}, "(ζ, ζ, 0)": {"ζ = 0": [0, 0, 0, 13, 13, 22, 24, 24, 24, 88, 88, 92, 105, 105, 111, 112, 115, 122, 123, 123, 123, 132, 133, 137], "ζ = 1/8*": [6, 12, 14, 17, 20, 21, 24, 24, 24, 86, 86, 91, 106, 107, 113, 113, 114, 121, 122, 123, 124, 132, 133, 137], "ζ = 1/4*": [10, 15, 18, 18, 22, 22, 22, 23, 43, 80, 81, 89, 108, 110, 113, 114, 116, 117, 121, 122, 123, 133, 133, 136], "ζ = 3/8*": [11, 12, 14, 16, 18, 18, 24, 27, 59, 76, 77, 83, 110, 113, 114, 114, 114, 116, 120, 121, 124, 132, 132, 134], "ζ = 1/2": [9, 10, 12, 12, 14, 16, 26, 27, 73, 74, 74, 76, 111, 113, 113, 113, 115, 117, 119, 122, 124, 132, 133, 133]}, "(0, 0, ζ)": {"ζ = 0": [0, 0, 0, 13, 13, 22, 24, 24, 24, 88, 88, 92, 105, 105, 112, 112, 115, 120, 123, 123, 123, 133, 133, 137], "ζ = 1/4*": [6, 6, 14, 14, 16, 21, 22, 23, 23, 87, 89, 91, 106, 106, 113, 113, 116, 120, 123, 123, 123, 133, 133, 137], "ζ = 1/2*": [10, 10, 15, 15, 18, 19, 20, 20, 32, 81, 89, 90, 108, 108, 114, 114, 118, 120, 121, 121, 123, 132, 132, 136], "ζ = 3/4*": [13, 13, 14, 15, 16, 16, 17, 17, 47, 72, 90, 91, 111, 111, 115, 115, 119, 119, 119, 120, 123, 131, 131, 136], "ζ = 1": [13, 13, 13, 13, 15, 15, 17, 17, 58, 63, 90, 91, 113, 113, 114, 114, 118, 118, 119, 120, 122, 130, 130, 136]}}, "density_of_states": {"bin_width_cm-1": 10, "percent_of_modes": [1, 21, 12, 0, 1, 1, 2, 6, 6, 0, 2, 25, 10, 12]}, "mean_frequency_cm-1": 79, "mean_frequency_by_element_cm-1": {"Ag": 67, "I": 85, "Br": 106}, "debye_temperature_of_the_mean_frequency_K": 151, "widest_gap_cm-1": 13, "branch_groups": [{"branches": 12, "range_cm-1": [0, 92], "kinetic_energy_percent": {"Ag": 67, "I": 27}}, {"branches": 12, "range_cm-1": [105, 137], "kinetic_energy_percent": {"I": 48, "Ag": 33, "Br": 19}}], "zero_point_energy_meV_per_atom": 14.6, "vibrational_free_energy_meV_per_atom": {"50 K": 10, "100 K": -3, "200 K": -44, "298 K": -97, "600 K": -304, "1000 K": -640}, "vibrational_entropy_J_per_K_mol_atoms": {"50 K": 17.6, "100 K": 30.9, "200 K": 47.0, "298 K": 56.7, "600 K": 74.0, "1000 K": 86.7}, "isochoric_heat_capacity_J_per_K_mol_atoms": {"50 K": 16.0, "100 K": 21.8, "200 K": 24.1, "298 K": 24.5, "600 K": 24.8, "1000 K": 24.9}, "isochoric_specific_heat_at_298_K_J_per_g_K": 0.22, "mean_on_site_force_constant_N_per_m": {"Ag": 41, "I": 70, "Br": 62}, "rms_displacement_along_one_axis_at_298_K_Å": null, "rms_displacement_along_one_axis_at_0_K_Å": null, "rms_displacement_by_axis_at_298_K_Å": null}, "structure": {"cell": {"a": 6.435, "c": 12.868}, "sites": [["Ag", "8i", 0.2425, 0.2425, 0.3783], ["I", "2a", 0, 0, 0], ["I", "4d", 0, 0.5, 0.25], ["Br", "2b", 0, 0, 0.5]], "relaxed_in": "r²SCAN+rVV10", "starting_structure": "a calculated one from the Open Quantum Materials Database"}, "ground_state": {"method": "r²SCAN+rVV10", "program": "dft", "energy_above_hull_meV_per_atom": 37, "magnetic_order": "none"}, "notes_on_the_results": {"notes": ["The zone's boundary is listed only where a wave doubles the cell. The softest mode there has 55% of its kinetic energy on Ag and 44% on I. Ag moves furthest.", "A mode at Γ or on the zone's boundary is too soft, beside the calculation's noise, to be sure of its frequency or that it's real, so the displacements are unsettled and may be far off, and the sums at 50 to 200 K are less sure than the rest."]}, "run_times": {"this_property": ["r²SCAN+rVV10 single point (8 atoms, 128 k-points): 38 s on 4 vCPUs (Intel Xeon).", "r²SCAN+rVV10 single point, 34 runs: from 7 s (8 atoms, 128 k-points) to 70 s (16 atoms, 64 k-points) on 16 vCPUs, summing to 15 min.", "r²SCAN DFPT permittivity and Born charges with their ground state (8 atoms, 75 k-points, further k-points of its own for the field's response): 48 s on 16 vCPUs (Intel Xeon).", "phonopy, phonon spectrum and thermal properties from given force constants (8 atoms): 3 s on 4 vCPUs (AMD EPYC).", "phonopy, phonon density of states from given force constants (8 atoms): 2 s on 4 vCPUs (AMD EPYC).", "phonopy, phonon dispersion from given force constants (8 atoms): 2 s on 4 vCPUs (AMD EPYC).", "Together these used 4.4 vCPU-hours."]}}